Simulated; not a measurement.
{"formula": "PaInBi2", "space_group": "P4/mmm", "property": "relaxed structure and formation energy", "method": {"name": "r²SCAN+rVV10", "program": "dft", "known_error": "On compounds of Pa to Cm in our tests, with or without rVV10, it missed over 50 measured formation enthalpies by 0.07 to 0.08 eV per atom and 147 volumes by 2.2% on average. Its competing phases and elements may have used any of our builds. Put on one zero, their energies agreed within 0.13 meV per atom in nine of ten, but about one magnetic run in fifty ended in another state."}, "notes": ["A learned potential took the relaxation's first steps, and DFT finished it. No distortion of lower symmetry was looked for, except any that an order of spins or orbitals brings, so the crystal may be unstable against one.", "The values with spin–orbit coupling rest on a further run, with no atom moved and the spins started along c. All the others leave it out. With Pa to Cm we haven't tested the coupling's effect on the formation energy against measurement, and it can differ much between functionals and between programs.", "The hull is built from a list of measured and predicted phases of these elements, in the same method. Most of those were relaxed by a learned potential and then loosely by DFT, which in a few left the potential's cell as it was.", "In our tests the cohesive energies of Th to Cm missed by up to 1 eV per atom.", "Without spin–orbit coupling, which lowers free atoms of Tl, Pb, Bi and Po, the cohesive energy is too high.", "The states at the Fermi level are averaged over about 0.1 eV.", "Our list of phases has no other structure of this formula, so none was compared.", "Few compounds of Pa have been made, so a missing competing phase is likelier than usual.", "A partly filled 5f shell has several states in r²SCAN, and a calculation can end in one that is up to 0.1 eV per atom above the lowest, with another gap and another ranking of the magnetic orders. In our tests, r²SCAN's volumes for metals with moments on uranium, plutonium or americium ran from 6% too small to 15% too large.", "Protactinium has no stable isotope, so this crystal is radioactive.", "DFT can miss strong correlation in the 5f bands of protactinium, so the real states at the Fermi level may be quite different.", "r²SCAN+rVV10 can give a metal moments that are too large, or that the real one lacks, and can choose the wrong order."], "caution": "Some of these results are doubtful; see the notes after them.", "values": {"formation_energy_eV_per_atom": -0.228, "energy_above_hull_meV_per_atom": 23, "cohesive_energy_eV_per_atom": 3.88, "band_gap_eV": 0.0, "states_at_fermi_level_per_eV_per_atom": 0.5, "unenhanced_sommerfeld_coefficient_mJ_per_K2_per_mol_of_atoms": 1.19, "density_g_per_cm3": 11.7, "volume_Å3_per_atom": 27.1, "magnetic_order": "antiferromagnetic", "kind_of_order_is_decided_in_this_method": true, "net_moment_μB_per_formula_unit": 0.0, "formation_energy_with_spin_orbit_eV_per_atom": -0.222, "band_gap_with_spin_orbit_eV": 0.0, "states_at_fermi_level_with_spin_orbit_per_eV_per_atom": 0.58, "dimensions_of_bonding": 3, "is_polar": false, "nearest_neighbours_Å": {"In–Bi": 3.29, "Pa–Bi": 3.29}, "neighbours": {"Pa": "8 Bi at 3.29 Å and 4 In at 3.61 Å", "In": "8 Bi at 3.29 Å and 4 Pa at 3.61 Å", "Bi": "4 Pa at 3.29 Å, 4 In at 3.29 Å and 4 Bi at 3.61 Å"}, "lowest_mixture_of_other_formulas": [{"formula": "PaBi2", "space_group": "P4/nmm", "share_of_atoms": 0.6, "formation_energy_eV_per_atom": -0.323, "structure_is_by_analogy": true}, {"formula": "InBi", "space_group": "F-43m", "share_of_atoms": 0.2, "formation_energy_eV_per_atom": -0.04, "structure_is_from": "the Materials Project"}, {"formula": "PaIn3", "space_group": "Pm-3m", "share_of_atoms": 0.2, "formation_energy_eV_per_atom": -0.247, "structure_is_from": "the Materials Project"}], "energy_above_that_mixture_meV_per_atom": 23}, "structure": {"cell": {"a": 5.109, "c": 4.152}, "sites": [["Pa", "1a", 0, 0, 0], ["In", "1c", 0.5, 0.5, 0], ["Bi", "2e", 0, 0.5, 0.5]], "relaxed_in": "r²SCAN+rVV10", "before_relaxation": {"source": "a calculated one from the Open Quantum Materials Database", "space_group": "P4/mmm", "cell": {"a": 5.07, "c": 4.276}, "sites": [["Pa", "1a", 0, 0, 0], ["In", "1c", 0.5, 0.5, 0], ["Bi", "2e", 0, 0.5, 0.5]]}}, "notes_on_the_results": {"notes": ["The formation energy is relative to tetragonal Pa, fcc In and rhombohedral Bi.", "The InBi in the mixture lies 13 meV per atom below a measured form, which is in space group P4/nmm (COD 9008957).", "The moments on protactinium are the spins alone, without the orbital moment, which opposes the spin and is usually as large or larger. The real moments on protactinium, and their order, may be quite different, and in many such metals they vanish."]}, "run_times": {"relaxation_and_ground_state": ["The learned potential PET-MAD, first guess at the structure, which DFT may not use (4 atoms): 23 s on 4 vCPUs (AMD EPYC).", "r²SCAN+rVV10 single point, 9 runs: from 10 s (4 atoms, 300 k-points, light settings) to 23 s (8 atoms, 160 k-points, spin-polarised, light settings) on 4 vCPUs (Intel Xeon), summing to 2.5 min.", "r²SCAN+rVV10 single point, 3 runs (spin-polarised): from 8 s (16 atoms, 80 k-points, light settings) to 20 s (8 atoms, 980 k-points) on 16 vCPUs, summing to 39 s.", "r²SCAN+rVV10 relaxation, 4 runs (spin-polarised): from 9 s (4 atoms, 350 k-points, 4 steps) to 40 s (4 atoms, 1,936 k-points, 5 steps) on 16 vCPUs (Intel Xeon), summing to 1.7 min.", "r²SCAN+rVV10 single point with band energies (8 atoms, 980 k-points, bands at 128 k-points, spin-polarised): 37 s on 16 vCPUs (Intel Xeon).", "r²SCAN+rVV10 single point with density of states (8 atoms, 108 k-points, 864-point k-mesh for the density of states, spin-polarised): 15 s on 16 vCPUs (Intel Xeon).", "r²SCAN+rVV10+SOC single point with density of states (8 atoms, 108 k-points, 864-point k-mesh for the density of states): 54 s on 16 vCPUs (Intel Xeon).", "Together these used 77 vCPU-minutes."]}}